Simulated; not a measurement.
{"formula": "ZnGeN2", "space_group": "P2_1/c", "property": "electronic permittivity and Born charges", "method": {"name": "HSE06 perturbation theory, with the ions held, on the structure from r²SCAN", "program": "dft", "known_error": "In our tests of HSE06 on 19 crystals without moments, the electronic permittivity was typically 2% from the measured one, and at worst 35% too low."}, "notes": ["The indices and the reflectance, at normal incidence, hold well below the gap and above the vibrations, and the polarisability is by Clausius and Mossotti's relation. A single permittivity is a mean over directions, and the single index and the reflectance follow from the mean electronic permittivity. The principal indices are listed lowest first, and the birefringence is their spread.", "Tensors have x along a and y in the plane of a and b, and a Born tensor is that of the atom at its site's listed position, with a row for each direction of the field. An element's sites are numbered in the structure's order.", "The structure's stability wasn't tested in HSE06.", "The remaining notes are on the crystal's structure and ground state.", "The gap in r²SCAN is typically 20 to 30% too narrow, by our tests."], "caution": "Some of these results are doubtful; see the notes after them.", "values": {"electronic_permittivity": 4.97, "refractive_index": 2.23, "principal_refractive_indices": [2.207, 2.231, 2.247], "birefringence": 0.04, "reflectance_below_the_gap": 0.145, "electronic_polarisability_Å3_per_formula_unit": 6.5, "electronic_permittivity_tensor": [[4.88, 0, 0.04], [0, 4.98, 0], [0.04, 0, 5.04]], "born_charges_e": [{"site": "Zn", "mean": 2.06, "tensor": [[2.23, 0.08, -0.08], [0.02, 2.06, -0.02], [-0.07, -0.16, 1.9]]}, {"site": "Ge", "mean": 2.96, "tensor": [[2.67, -0.6, 0.15], [-0.66, 3.0, -0.1], [0.12, 0.12, 3.21]]}, {"site": "N1", "mean": -2.59, "tensor": [[-2.38, -0.34, -0.19], [-0.38, -2.49, 0.28], [-0.16, 0.18, -2.91]]}, {"site": "N2", "mean": -2.43, "tensor": [[-2.52, 0.03, 0.12], [0.09, -2.57, -0.22], [0.11, -0.11, -2.2]]}]}, "measured": ["Measured on ZnGeN2 (alloy, P63mc): refractive index 2.35 (film, at 632.8 nm, rutile prism coupling)."], "structure": {"cell": {"a": 5.477, "b": 6.381, "c": 5.47, "beta": 91.22}, "sites": [["Zn", "4e", 0.1751, 0.1325, 0.4063], ["Ge", "4e", 0.3327, 0.6373, 0.4156], ["N", "4e", 0.2038, 0.6468, 0.101], ["N", "4e", 0.3206, 0.1218, 0.0766]], "relaxed_in": "r²SCAN", "starting_structure": "a calculated one from the Alexandria database"}, "ground_state": {"method": "r²SCAN", "program": "dft", "energy_above_hull_meV_per_atom": 81, "magnetic_order": "none"}, "notes_on_the_results": {"notes": ["Those differ slightly, which adds to the error of any difference between the runs, and can by itself fail a check.", "The field's first k-mesh was too coarse, so HSE06's response is from a finer one.", "The remaining notes are on the crystal's structure and ground state.", "The crystal lies 81 meV per atom above another structure of this formula, a measured one (COD 1528213) in space group Pna2_1."]}, "run_times": {"this_property": ["HSE06 single point (16 atoms, 36 k-points): 10 s on 16 vCPUs (AMD EPYC).", "HSE06 DFPT permittivity and Born charges with their ground state (16 atoms, 36 k-points): 9.2 min on 16 vCPUs (AMD EPYC).", "r²SCAN DFPT permittivity and Born charges with their ground state (16 atoms, 36 k-points): 57 s on 16 vCPUs (Intel Xeon).", "r²SCAN DFPT permittivity and Born charges with their ground state (16 atoms, 90 k-points, further k-points of its own for the field's response): 48 s on 16 vCPUs (AMD EPYC).", "HSE06 DFPT permittivity and Born charges with their ground state (16 atoms, 90 k-points, further k-points of its own for the field's response): 3.1 min on 32 vCPUs (Intel Xeon).", "Together these used 4.6 vCPU-hours."]}}